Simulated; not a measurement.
{"formula": "Sc3AgGa12", "space_group": "P4/mmm", "property": "relaxed structure and formation energy", "method": {"name": "r²SCAN", "program": "dft", "known_error": "On alloys and other crystals with few anions or none in our tests, it missed measured formation enthalpies by 0.05 eV per atom and volumes by 1.5% on average. Its competing phases and elements may have used any of our builds. Put on one zero, their energies agreed within 0.13 meV per atom in nine of ten, but about one magnetic run in fifty ended in another state."}, "notes": ["A learned potential took the relaxation's first steps, and DFT finished it. No distortion of lower symmetry was looked for, except any that an order of spins or orbitals brings, so the crystal may be unstable against one.", "The hull is built from a list of measured and predicted phases of these elements, in the same method. Most of those were relaxed by a learned potential and then loosely by DFT, which in a few left the potential's cell as it was.", "In our tests the cohesive energies of 22 transition metals missed by 0.4 eV per atom on average, and a compound carries its elements' errors in proportion.", "The states at the Fermi level are averaged over about 0.1 eV.", "A label such as Sc1 counts that element's sites, in the structure's order.", "The formation energy is relative to hcp Sc (ferromagnetic in r²SCAN, unlike the real metal; the moments lower that metal by about 40 meV per Sc atom), fcc Ag and α-Ga.", "Our list of phases has no other structure of this formula, so none was compared."], "caution": "Some of these results are doubtful; see the notes after them.", "structure": {"cell": {"a": 4.074, "c": 16.473}, "sites": [["Sc", "1a", 0, 0, 0], ["Sc", "2g", 0, 0, 0.2499], ["Ag", "1b", 0, 0, 0.5], ["Ga", "1c", 0.5, 0.5, 0], ["Ga", "1d", 0.5, 0.5, 0.5], ["Ga", "2h", 0.5, 0.5, 0.2432], ["Ga", "4i", 0, 0.5, 0.1248], ["Ga", "4i", 0, 0.5, 0.3775]], "relaxed_in": "r²SCAN", "before_relaxation": {"source": "a calculated one from the Alexandria database", "space_group": "P4/mmm", "cell": {"a": 4.125, "c": 16.651}, "sites": [["Sc", "1a", 0, 0, 0], ["Sc", "2g", 0, 0, 0.2473], ["Ag", "1b", 0, 0, 0.5], ["Ga", "1c", 0.5, 0.5, 0], ["Ga", "1d", 0.5, 0.5, 0.5], ["Ga", "2h", 0.5, 0.5, 0.244], ["Ga", "4i", 0, 0.5, 0.1242], ["Ga", "4i", 0, 0.5, 0.3757]]}}, "values": {"formation_energy_eV_per_atom": -0.329, "energy_above_hull_meV_per_atom": 57, "cohesive_energy_eV_per_atom": 3.39, "band_gap_eV": 0.0, "states_at_fermi_level_per_eV_per_atom": 0.36, "unenhanced_sommerfeld_coefficient_mJ_per_K2_per_mol_of_atoms": 0.84, "density_g_per_cm3": 6.56, "volume_Å3_per_atom": 17.09, "magnetic_order": "none", "dimensions_of_bonding": 3, "is_polar": false, "nearest_neighbours_Å": {"Ga–Ga": 2.82, "Ag–Ga": 2.87, "Sc–Ga": 2.88}, "neighbours": {"Sc1 and Sc2": "12 Ga at 2.88 to 2.93 Å [cuboctahedron]", "Ag": "12 Ga (8 at 2.87 and 4 at 2.88 Å) [cuboctahedron]", "Ga1 and Ga3": "4 Sc at 2.88 Å and 8 Ga at 2.82 to 3.01 Å [cuboctahedron]", "Ga2": "8 Ga at 2.87 Å and 4 Ag at 2.88 Å [cuboctahedron]", "Ga4": "8 Ga (2 at 2.82, 4 at 2.88 and 2 at 2.89 Å) and 4 Sc (2 at 2.89 and 2 at 2.90 Å) [cuboctahedron]", "Ga5": "2 Ag at 2.87 Å, 8 Ga (2 at 2.87, 4 at 2.88 and 2 at 3.01 Å) and 2 Sc at 2.93 Å [cuboctahedron]"}, "lowest_mixture_of_other_formulas": [{"formula": "ScGa3", "space_group": "Pm-3m", "share_of_atoms": 0.75, "formation_energy_eV_per_atom": -0.513, "structure_is_from": "the Materials Project"}, {"formula": "Ga", "share_of_atoms": 0.167}, {"formula": "Ag3Ga", "space_group": "R3", "share_of_atoms": 0.083, "formation_energy_eV_per_atom": -0.014, "structure_is_by_analogy": true}], "energy_above_that_mixture_meV_per_atom": 57}, "notes_on_the_results": {"notes": ["In a separate calculation of its elastic constants at 0 K, a strain lowered the structure's energy, so it came out mechanically unstable. These values are for it undistorted.", "No lower state came from starting with parallel or opposed spins."]}, "run_times": {"relaxation_and_ground_state": ["The learned potential PET-MAD, first guess at the structure, which DFT may not use (16 atoms): 14 s on 4 vCPUs (AMD EPYC).", "r²SCAN single point, 5 runs (16 atoms): from 20 s to 54 s (both of those: 144 k-points, spin-polarised, light settings) on 4 vCPUs (Intel Xeon), summing to 3.0 min.", "r²SCAN single point, 5 runs: from 12 s to 34 s (both of those: 32 atoms, 72 k-points, spin-polarised, light settings) on 16 vCPUs, summing to 92 s.", "r²SCAN relaxation, 2 runs (16 atoms): 33 s (243 k-points, 4 steps) and 34 s (768 k-points, 5 steps) on 16 vCPUs (Intel Xeon).", "r²SCAN single point with band energies (16 atoms, 196 k-points, bands at 103 k-points): 10 s on 16 vCPUs (AMD EPYC).", "Together these used 58 vCPU-minutes."]}}